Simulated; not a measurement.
{"formula": "Y3ZnAl3Sn2", "space_group": "P-62m", "property": "orbital make-up of the electronic states", "method": {"name": "r²SCAN, with Löwdin's projections of the states", "program": "our DFT code", "known_error": "In our tests on 61 crystals, our DFT code and VASP agreed within 0.05 eV on a centre and 1 point on a share nine times in ten, but another choice of orbitals often changes a share by 10 to 60% of itself, and typically moves a centre by 0.1 eV, or by 0.3 for an early metal's d and 0.7 for a metal's p."}, "notes": ["Our DFT code projects the states on free atoms' orbitals, made orthogonal by Löwdin's method, and our own script averages over energy, so counts and shares are approximate.", "A shell's centre is the mean energy of the middle 80% of its filled states, over all its element's atoms, and its marks are the means around their 10% and 90% points. Its count includes its share of the bonds, so a formally empty shell has one too.", "In our tests against measurement (in arXiv:1505.05245 and arXiv:2007.11150), r²SCAN put the d states of Zn and Cd 1.6 to 3.2 eV too high.", "Energies are from the Fermi level, and states are counted down to −17 eV. A shell may have gaps between its marks, so its centre is a mean and needn't be a level. Weight in a distant band can pull a mark far out, and the centre too.", "Densities of states are of both spins, and are converged to about 5%, except beside narrow peaks and in dips. Those at the Fermi level are averaged over about 0.1 eV, so beside a steep edge they take in its tail.", "The rest of the states lies in shells that aren't named, such as most elements' outer s, or in no orbital, as between the atoms. Most metals' empty p shells aren't projected on, so their neighbours' counts and shares take in part of that weight.", "The d shell of Y is wide enough to take in part of the neighbours' states, so its weight in the filled states and at the Fermi level can be too high.", "These states are calculated without spin–orbit coupling, which would split Sn 5p."], "structure": {"cell": {"a": 7.349, "c": 4.266}, "sites": [["Y", "3f", 0.3867, 0, 0], ["Zn", "1a", 0, 0, 0], ["Al", "3g", 0.7706, 0, 0.5], ["Sn", "2d", "1/3", "2/3", 0.5]], "relaxed_in": "r²SCAN", "starting_structure": "a calculated one from the Alexandria database"}, "values": {"filled_shells": {"Y 4d": {"electrons_per_atom": 2.3, "centre_eV": -2.33, "lower_mark_eV": -6.6, "upper_mark_eV": -0.3}, "Zn 3d": {"electrons_per_atom": 9.9, "centre_eV": -8.04, "lower_mark_eV": -8.2, "upper_mark_eV": -7.9}, "Al 3p": {"electrons_per_atom": 2.3, "centre_eV": -3.42, "lower_mark_eV": -7.9, "upper_mark_eV": -1.0}, "Sn 5s": {"electrons_per_atom": 1.2, "centre_eV": -8.03, "lower_mark_eV": -9.3, "upper_mark_eV": -4.1}, "Sn 5p": {"electrons_per_atom": 3.0, "centre_eV": -2.82, "lower_mark_eV": -5.5, "upper_mark_eV": -1.0}}, "states_at_the_fermi_level_per_eV_per_atom": 0.41, "mean_states_per_eV_per_atom_in_ranges_from_the_fermi_level": {"−1.5 to 0 eV": 0.39, "−0.3 to 0 eV": 0.4, "0 to 0.3 eV": 0.41, "0 to 1.5 eV": 0.5}, "shares_at_the_fermi_level_percent": {"Y 4d": 60, "Al 3p": 16, "Sn 5p": 12, "the rest": 12}, "states_at_the_fermi_level_per_eV_per_atom_of_its_element": {"Y 4d": 0.73, "Zn 3d": 0.017, "Al 3p": 0.2, "Sn 5s": 0.007, "Sn 5p": 0.21}}, "ground_state": {"method": "r²SCAN", "program": "our DFT code", "energy_above_hull_meV_per_atom": 40, "magnetic_order": "none"}, "notes_on_the_results": {"notes": ["Within 1.5 eV of the Fermi level the density of states, per eV and atom and averaged over about 0.1 eV, is highest (1.00) at the upper end of that range. Within 1.5 eV of the Fermi level it is lowest (0.21) at +0.55 eV."]}, "run_times": {"this_property": ["Our DFT code, r²SCAN single point with density of states (9 atoms, 288 k-points, 1,936-point k-mesh for the density of states): 18 s on 16 vCPUs (AMD EPYC)."]}}